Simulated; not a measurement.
{"formula": "BaIF", "space_group": "P4/nmm", "property": "phonon spectrum", "method": {"name": "harmonic phonons by finite displacements in r²SCAN+rVV10", "program": "The DFT code for the forces and phonopy 4.13 for the interpolation, with our own scripts for the force constants and sums", "known_error": "In our tests of r²SCAN on insulators without moments, the highest optical frequency at Γ, without any longitudinal shift, was typically 1.3% from the measured one (91 crystals) and the entropy at 298 K 1.2% (62), with nine in ten within about 6 and 4%, but one soft polar mode was 30% too low."}, "notes": ["The force constants are from frozen waves at 10 distinct wavevectors, on a superlattice that is at least 18 Å across.", "The LO–TO splitting is from Born charges and ε∞ found by perturbation theory with r²SCAN.", "The optical frequencies at Γ are without the shift of the longitudinal modes.", "The sums over the modes are given whether or not the crystal survives to each temperature, and leave out anharmonicity and thermal expansion.", "An instability between the calculated wavevectors could be missed, as could a weak one to a uniform strain.", "The Debye temperature is that of a Debye spectrum with the same mean frequency, and can lie far from the usual one, which rests on the sound waves.", "The dispersion's lines are in the reciprocal axes of the conventional cell, and run from Γ up to the wave that doubles the primitive cell. A point with * is interpolated, which is least sure for the lowest branches, and can make a real mode imaginary. At ζ = 0 the longitudinal modes have their shift for that direction.", "The values leave out spin–orbit coupling.", "The remaining notes are on the crystal's structure and ground state.", "The gap of a halide in r²SCAN+rVV10 is typically 25 to 35% too narrow, by our tests.", "With spin–orbit coupling a gap in r²SCAN+rVV10 is usually too narrow, so it needn't be nearer the real one than the gap without."], "structure": {"origin_choice": 2, "cell": {"a": 4.656, "c": 7.885}, "sites": [["Ba", "2c", 0.25, 0.25, 0.1692], ["I", "2c", 0.25, 0.25, 0.6528], ["F", "2a", 0.75, 0.25, 0]], "relaxed_in": "r²SCAN+rVV10", "starting_structure": "a measured one from the Crystallography Open Database"}, "values": {"has_imaginary_modes": false, "highest_frequency_cm-1": 309, "optical_frequencies_at_gamma_cm-1": [69, 69, 74, 80, 87, 87, 104, 104, 112, 195, 195, 207, 219, 219, 252], "highest_longitudinal_frequency_at_gamma_cm-1": 309, "frequencies_at_zone_boundary_cm-1": {"Z": [34, 34, 45, 52, 52, 62, 96, 96, 97, 101, 101, 120, 195, 195, 207, 219, 219, 309], "X": [49, 49, 72, 72, 72, 72, 82, 82, 86, 86, 129, 129, 206, 206, 212, 212, 239, 239], "R": [52, 52, 59, 59, 73, 73, 81, 81, 94, 94, 132, 132, 206, 206, 212, 212, 237, 237], "M": [57, 57, 68, 68, 76, 76, 85, 85, 94, 94, 132, 132, 185, 185, 205, 205, 264, 264], "A": [65, 65, 66, 66, 73, 73, 83, 83, 99, 99, 132, 132, 185, 185, 205, 205, 257, 257]}, "dispersion_cm-1": {"(ζ, 0, 0)": {"ζ = 0": [0, 0, 0, 69, 69, 74, 80, 87, 100, 104, 104, 112, 195, 207, 219, 219, 252, 256], "ζ = 1/8*": [18, 19, 30, 63, 70, 75, 82, 87, 101, 103, 106, 113, 196, 207, 218, 218, 249, 254], "ζ = 1/4*": [35, 38, 56, 58, 65, 73, 85, 90, 97, 97, 115, 118, 199, 207, 215, 217, 243, 249], "ζ = 3/8*": [46, 55, 56, 60, 75, 76, 84, 86, 88, 91, 125, 125, 203, 209, 211, 215, 239, 243], "ζ = 1/2": [49, 49, 72, 72, 72, 72, 82, 82, 86, 86, 129, 129, 206, 206, 212, 212, 239, 239]}, "(ζ, ζ, 0)": {"ζ = 0": [0, 0, 0, 69, 69, 74, 80, 87, 100, 104, 104, 112, 195, 207, 219, 219, 252, 256], "ζ = 1/8*": [23, 26, 44, 61, 71, 73, 84, 88, 100, 102, 108, 114, 192, 207, 215, 220, 247, 256], "ζ = 1/4": [42, 46, 58, 59, 79, 80, 83, 89, 90, 102, 118, 120, 191, 203, 206, 218, 246, 259], "ζ = 3/8*": [54, 55, 59, 70, 71, 79, 84, 90, 92, 99, 127, 128, 188, 191, 205, 210, 257, 262], "ζ = 1/2": [57, 57, 68, 68, 76, 76, 85, 85, 94, 94, 132, 132, 185, 185, 205, 205, 264, 264]}, "(0, 0, ζ)": {"ζ = 0": [0, 0, 0, 69, 69, 80, 87, 87, 102, 104, 104, 112, 195, 195, 207, 219, 219, 309], "ζ = 1/8*": [11, 11, 14, 66, 66, 79, 89, 89, 100, 104, 104, 114, 195, 195, 207, 219, 219, 309], "ζ = 1/4*": [21, 21, 27, 61, 61, 74, 92, 92, 98, 103, 103, 117, 195, 195, 207, 219, 219, 309], "ζ = 3/8*": [30, 30, 39, 56, 56, 67, 95, 95, 97, 102, 102, 120, 195, 195, 207, 219, 219, 309], "ζ = 1/2": [34, 34, 45, 52, 52, 62, 96, 96, 97, 101, 101, 120, 195, 195, 207, 219, 219, 309]}}, "density_of_states": {"bin_width_cm-1": 20, "percent_of_modes": [0, 3, 12, 18, 20, 6, 8, 0, 0, 7, 15, 3, 8, 1, 0, 0]}, "mean_frequency_cm-1": 127, "mean_frequency_by_element_cm-1": {"Ba": 94, "I": 74, "F": 213}, "debye_temperature_of_the_mean_frequency_K": 244, "widest_gap_cm-1": 51, "branch_groups": [{"branches": 12, "range_cm-1": [0, 134], "kinetic_energy_percent": {"I": 50, "Ba": 48}}, {"branches": 6, "range_cm-1": [185, 309], "kinetic_energy_percent": {"F": 96}}], "zero_point_energy_meV_per_atom": 23.6, "vibrational_free_energy_meV_per_atom": {"50 K": 22, "100 K": 16, "200 K": -11, "298 K": -49, "600 K": -209, "1000 K": -481}, "vibrational_entropy_J_per_K_mol_atoms": {"50 K": 7.2, "100 K": 17.7, "200 K": 32.3, "298 K": 41.7, "600 K": 58.7, "1000 K": 71.4}, "isochoric_heat_capacity_J_per_K_mol_atoms": {"50 K": 11.5, "100 K": 18.6, "200 K": 22.9, "298 K": 24.0, "600 K": 24.7, "1000 K": 24.9}, "isochoric_specific_heat_at_298_K_J_per_g_K": 0.254, "mean_on_site_force_constant_N_per_m": {"Ba": 83, "I": 45, "F": 52}, "rms_displacement_along_one_axis_at_298_K_Å": {"Ba": 0.108, "I": 0.121, "F": 0.121}, "rms_displacement_along_one_axis_at_0_K_Å": {"Ba": 0.04, "I": 0.044, "F": 0.068}, "rms_displacement_by_axis_at_298_K_Å": {"Ba": {"c": 0.125, "perpendicular to c": 0.098}, "I": {"c": 0.127, "perpendicular to c": 0.118}, "F": {"c": 0.125, "perpendicular to c": 0.119}}}, "ground_state": {"method": "r²SCAN+rVV10", "program": "dft", "energy_above_hull_meV_per_atom": 0, "magnetic_order": "none"}, "notes_on_the_results": {"notes": ["The zone's boundary is listed only where a wave doubles the cell. The softest mode there has 64% of its kinetic energy on Ba and 28% on I, and moves the atoms mostly perpendicular to c."]}, "run_times": {"this_property": ["r²SCAN+rVV10 single point, 7 runs (6 atoms, 128 k-points): 13 to 20 s each on 4 vCPUs (AMD EPYC), summing to 2.1 min.", "r²SCAN+rVV10 single point, 30 runs: from 9 s (12 atoms, 64 k-points) to 23 s (24 atoms, 32 k-points) on 16 vCPUs (AMD EPYC), summing to 7.8 min.", "r²SCAN DFPT permittivity and Born charges with their ground state (6 atoms, 75 k-points, further k-points of its own for the field's response): 19 s on 4 vCPUs (AMD EPYC).", "phonopy, phonon spectrum and thermal properties from given force constants (6 atoms): 2 s on 4 vCPUs (AMD EPYC).", "phonopy, phonon density of states from given force constants (6 atoms): 1 s on 4 vCPUs (AMD EPYC).", "phonopy, phonon dispersion from given force constants (6 atoms): 1 s on 4 vCPUs (AMD EPYC).", "Together these used 2.2 vCPU-hours."]}}